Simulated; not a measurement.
{"formula": "KYRuH6", "space_group": "F-43m", "property": "Mössbauer parameters", "of": {"nucleus": "99Ru"}, "method": {"name": "r²SCAN", "program": "dft", "known_error": "In our tests its isomer shifts missed 11 measured ones by 0.06 mm/s on average, of a range of 1.9."}, "notes": ["The parameters are for atoms at rest. Velocities are for the γ ray of 89.4 keV.", "The isomer shift is against Ru metal, from the density at the nucleus by a straight line that is fitted to the measured shifts of 11 sites. Four of those are complex ions, which we calculated in salts of our own choice.", "The remaining notes are on the crystal's structure and ground state.", "The gap in r²SCAN is typically 20 to 30% too narrow, by our tests."], "structure": {"cell": {"a": 7.286}, "sites": [["K", "4a", 0, 0, 0], ["Y", "4b", 0.5, 0.5, 0.5], ["Ru", "4c", 0.25, 0.25, 0.25], ["H", "24g", 0.0154, 0.25, 0.25]], "relaxed_in": "r²SCAN", "starting_structure": "a calculated one, made by putting other elements into a structure from the Materials Project or the Crystallography Open Database and relaxing it with the learned potential PET-OMat"}, "values": {"sites": {"Ru": {"isomer_shift_mm_per_s": -0.13, "quadrupole_coupling_mm_per_s": 0}}}, "ground_state": {"method": "r²SCAN", "program": "dft", "energy_above_hull_meV_per_atom": 0, "magnetic_order": "none"}, "notes_on_the_results": {"notes": ["By Löwdin's projections, Ru's d orbitals hold 7.55 electrons. These counts move charge from anions to cations, so they compare only between sites with like neighbours, and to about 0.03 electron."]}, "run_times": {"this_property": ["r²SCAN single point with electric field gradients (9 atoms, 7×7×7 k-mesh): 8 s on 4 vCPUs (Intel Xeon).", "r²SCAN single point (9 atoms, 7×7×7 k-mesh): 8 s on 4 vCPUs (Intel Xeon).", "Together these used 64 vCPU-seconds."]}}